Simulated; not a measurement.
{"formula": "LiCoFeO4", "space_group": "Imma", "property": "electric field gradients and quadrupole couplings", "method": {"name": "r²SCAN+U (U = 2.3 eV on Co and 2.5 eV on Fe)", "program": "dft", "known_error": "In our tests on 74 crystals, none a known magnet or with a U, 83 quadrupole couplings lay typically 10% from the measured ones, but small ones can be far off, and in four salts with nearly degenerate d orbitals Fe's Mössbauer splittings were mostly 1.6 to 3 times too large."}, "notes": ["The gradients are for atoms at rest. Vzz is the tensor's principal value of largest size. A coupling is the size of eQVzz/h, for the isotope's tabulated quadrupole moment Q (Stone, IAEA, INDC(NDS)-0833, 2021). A site's number counts its element's sites in the structure's order.", "The gradients are those of the magnetic state, whose order, uneven filling of the orbitals or slight distortion can give a site a gradient or an asymmetry that the structure's symmetry forbids. Where it makes a site's atoms differ, the largest is given. An NQR line leaves out the hyperfine field of that order, which would split it.", "The remaining notes are on the crystal's structure and ground state.", "In our tests on oxides, the gap in r²SCAN with a U missed measured ones by 0.5 eV on average, and was about as often too wide as too narrow.", "r²SCAN+U can choose the wrong magnetic order, or give one to a crystal that really has none."], "caution": "Some of these results are doubtful; see the notes after them.", "structure": {"cell": {"a": 5.685, "b": 5.723, "c": 7.878}, "sites": [["Li", "4e", 0, 0.25, 0.6285], ["Co", "4c", 0.25, 0.25, 0.25], ["Fe", "4a", 0, 0, 0], ["O", "8h", 0, 0.0279, 0.2348], ["O", "8i", 0.2211, 0.25, 0.0079]], "relaxed_in": "r²SCAN+U (U = 2.3 eV on Co and 2.5 eV on Fe)", "starting_structure": "a calculated one from the Materials Project"}, "values": {"sites": {"Li": {"Vzz_1e21_V_per_m2": 0.023, "asymmetry": 0.28, "isotope": "7Li", "quadrupole_coupling_size_MHz": 0.022, "highest_NQR_line_MHz": 0.011}, "Co": {"Vzz_1e21_V_per_m2": 1.02, "asymmetry": 0.82, "Vzz_axis": "at 37° to its shortest bond (to O)", "isotope": "59Co", "quadrupole_coupling_size_MHz": 10.4, "highest_NQR_line_MHz": 2.06}, "Fe": {"Vzz_1e21_V_per_m2": 14.9, "asymmetry": 0.0}, "O1": {"Vzz_1e21_V_per_m2": -4.07, "asymmetry": 0.56, "isotope": "17O", "quadrupole_coupling_size_MHz": 2.52, "highest_NQR_line_MHz": 0.716}, "O2": {"Vzz_1e21_V_per_m2": -3.73, "asymmetry": 0.39, "isotope": "17O", "quadrupole_coupling_size_MHz": 2.31, "highest_NQR_line_MHz": 0.674}}}, "ground_state": {"method": "r²SCAN+U", "program": "dft", "energy_above_hull_meV_per_atom": 56, "magnetic_order": "antiferromagnetic"}, "notes_on_the_results": {"notes": ["By Löwdin's projections, Co's d orbitals hold 7.28 electrons, and dxy + dx²−y² − (dxz + dyz)/2 − dz² is +0.11, with z along the axis of Vzz. These counts move charge from anions to cations, so they compare only between sites with like neighbours, and to about 0.03 electron. A positive imbalance makes Vzz more positive, but uneven p orbitals, which aren't counted, often outweigh it.", "Where the asymmetry is near 1, Vzz's sign and axis say little.", "The remaining notes are on the crystal's structure and ground state.", "Learned potentials relaxed some other structures of this formula and put them higher, and DFT didn't calculate them, so one may still be lower.", "The electrons with a U may settle in several states, and this is the lowest that a search found in this cell."]}, "run_times": {"this_property": ["r²SCAN+U single point with electric field gradients (28 atoms, 150 k-points, spin-polarised): 57 s on 16 vCPUs (Intel Xeon).", "r²SCAN+U single point (28 atoms, 150 k-points, spin-polarised): 79 s on 16 vCPUs (Intel Xeon).", "Together these used 36 vCPU-minutes."]}}